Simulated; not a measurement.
{"formula": "Cu2CdSiTe2Se2", "space_group": "Fmm2", "property": "point defect", "of": {"defect": "Mg on Cu's site"}, "method": {"name": "r²SCAN+rVV10 supercell at one k-point, searched from several starting structures in PBEsol, corrected for its size, and set against HSE06's band edges", "program": "VASP 6.6.1, with our DFT code for the band edges and the permittivity, and pydefect 0.10.1 for the correction"}, "notes": ["Charges from +1 to −1 were calculated, in a supercell of 48 atoms whose images lie 11.0 Å apart. There, at one mean-value k-point, away from Γ, VASP relaxed nine defect structures with PBEsol, and then, with r²SCAN+rVV10, the best at each charge that the defect held. A relaxation stops, often at its first step in the second functional, once it is predicted to gain under 4 meV more in the first or 8 meV in the second, and that gain is counted. One that runs out of steps may have up to 50 meV left. The size correction (after Kumagai and Oba) uses a static permittivity of 11.5 to 12.5 by axis.", "Only the nearest neighbours are listed, so longer bonds may be left out.", "The remaining notes are on the crystal's structure and ground state.", "r²SCAN+rVV10 puts Cu's and Ag's filled d levels too high, so such a compound's gap is typically 0.6 to 1.1 eV too narrow, and can close."], "caution": "Some of these results are doubtful; see the notes after them.", "values": {"host_band_gap_eV": 1.18, "stable_charges": [1, 0], "transition_levels": [{"charges": "+1/0", "above_valence_band_eV": 1.17, "below_conduction_band_eV": 0.01, "kind": "shallow donor"}], "formation_energy_with_fermi_level_at_valence_band_top_eV": {"+1": 0.46, "0": 1.63}, "formation_energy_with_fermi_level_in_mid_gap_eV": 1.05, "growth_for_these_energies": {"favours_the_defect": "most", "chemical_potentials_from_elements_at_0_K_eV": {"Mg": -2.44, "Cu": -0.03}, "in_equilibrium_with": ["the phases into which the crystal would decompose, in its place", "solid CdTe from the Materials Project", "solid Cu₄Si from our own calculations", "solid Cu₇Te₄ from OQMD", "solid SiSe₂ (structure by analogy)", "solid Cd₄SiSe₆ from the Materials Project", "solid Mg₂SiSe₄ from the Materials Project"]}}, "structure": {"cell": {"a": 8.347, "b": 8.419, "c": 11.27}, "sites": [["Cu", "8b", 0.25, 0.25, 0], ["Cd", "4a", 0, 0, 0.2271], ["Si", "4a", 0, 0, 0.7296], ["Te", "8c", 0, 0.2308, 0.8715], ["Se", "8d", 0.2215, 0, 0.6047]], "relaxed_in": "r²SCAN+rVV10", "starting_structure": "a calculated one from the Open Quantum Materials Database"}, "ground_state": {"method": "r²SCAN+rVV10", "program": "our DFT code", "energy_above_hull_meV_per_atom": 32, "magnetic_order": "none"}, "notes_on_the_results": {"notes": ["Aligned by the mean electrostatic potential, HSE06's valence-band top lies 0.47 eV below r²SCAN+rVV10's, and its conduction-band bottom 0.14 eV above r²SCAN+rVV10's, whose gap is 0.57 eV with the supercell's settings. These values leave out spin–orbit coupling, which narrows the ground state's gap by 0.09 eV. Unless it is said below, a deep level stays put while those edges move, so its depth changes by that edge's shift.", "The level (+1/0) is shallow: no deeper state of its electron was found by a search that began in PBEsol, and a hydrogen-like model with a calculated band mass of 0.13 free-electron masses binds it by roughly 0.012 eV.", "At a charge of +1, it has 2 Se at 2.55 Å and 2 Te at 2.71 Å, where Cu had 2 Se at 2.42 Å and 2 Te at 2.55 Å.", "These energies put the crystal 32 meV per atom above its competing phases of other formulas, so it is taken as level with them, which narrows the chemical potentials' range or fixes them.", "With the Fermi level at the valence-band top, the formation energy is 3.62 eV at a charge of −1. By these runs that charge is never stable, and in a larger cell the defect may not keep it."], "on_the_method": {"known_error": "Twenty donors' levels were 0.15 eV from measured ones on average, but the seven deeper than 0.1 eV were 0.4 off and the worst 1.4; formation energies were 0.5 eV off for Schottky and Frenkel pairs, nearly all in halides, and a like calculation of neutral oxygen vacancies was 0.8 eV off."}}, "run_times": {"this_property": ["Our DFT code, r²SCAN single point, 2 runs (8 atoms): 12 s (4×4×4 k-mesh) and 23 s (200 k-points) on 4 vCPUs (AMD EPYC).", "Our DFT code, r²SCAN single point with band energies, 4 runs (8 atoms): from 16 s (5×5×5 k-mesh, bands at 4 k-points) to 46 s (128 k-points, bands at 110 k-points) on 4 vCPUs (AMD EPYC), summing to 99 s.", "Our DFT code, HSE06 single point with band energies (8 atoms, 75 k-points, bands at 1 k-point): 63 s on 16 vCPUs (AMD EPYC).", "Our DFT code, r²SCAN DFPT Γ-point phonons, permittivity and Born charges with their ground state (8 atoms, 200 k-points, further k-points of its own for the field's response): 97 s on 16 vCPUs (AMD EPYC).", "pydefect, finite-size charge corrections, 8 runs: 2 s each on 4 vCPUs (AMD EPYC), summing to 16 s.", "Its runs, timed or not, include those on the perfect crystal, and any on an element, but not those behind its hull of competing phases."]}}